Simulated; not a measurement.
{"formula": "Ti4Ni15Ga", "space_group": "P4/mmm", "property": "magnetic ground state among collinear orders", "method": {"name": "r²SCAN", "program": "dft", "known_error": "On metals of V to Ni other than oxides and halides in our tests, it told rightly whether a magnet has a net moment or is an antiferromagnet in 82 of 96, made strong magnets' net moments 14% too large on average, and gave moments to 13 of 22 that have no magnetic order. Its competing phases and elements may have used any of our builds. Put on one zero, their energies agreed within 0.13 meV per atom in nine of ten, but about one magnetic run in fifty ended in another state."}, "notes": ["The moments are spins alone, and a site's is that within a sphere whose radius is about 0.4 of its atom's shortest bond.", "A label such as Ni1 counts that element's sites, in the structure's order."], "caution": "Some of these results are doubtful; see the notes after them.", "values": {"magnetic_order": "ferromagnetic", "kind_of_order_is_decided_in_this_method": false, "net_moment_μB_per_formula_unit": 0.22, "magnetisation_T": 0.011, "site_moments_μB": {"Ni1": 0.08, "Ni5": 0.05}, "spin_polarisation_at_fermi_level_percent": -42, "list_of_orders": [{"order": "parallel spins", "energy_meV_per_magnetic_atom": 0}, {"order": "no moments", "energy_meV_per_magnetic_atom": 0.2}]}, "structure": {"cell": {"a": 3.567, "c": 17.771}, "sites": [["Ti", "2g", 0, 0, 0.1965], ["Ti", "2g", 0, 0, 0.3989], ["Ni", "1c", 0.5, 0.5, 0], ["Ni", "2e", 0, 0.5, 0.5], ["Ni", "2h", 0.5, 0.5, 0.199], ["Ni", "2h", 0.5, 0.5, 0.4], ["Ni", "4i", 0, 0.5, 0.0989], ["Ni", "4i", 0, 0.5, 0.2995], ["Ga", "1a", 0, 0, 0]], "relaxed_in": "r²SCAN", "starting_structure": "a calculated one from the Alexandria database"}, "ground_state": {"method": "r²SCAN", "program": "dft", "energy_above_hull_meV_per_atom": 2}, "notes_on_the_results": {"notes": ["By their coarse meshes of k-points, the list's energies can be several meV off.", "The polarisation is averaged over about 0.1 eV, and is negative since it favours the minority spin.", "The magnetic order is undecided, since the lowest states are too close to rank with confidence. The values are for one of them. DFT often gives a metal weak moments that the real one lacks, so this one's may not be real.", "No state is clearly lower than this one, of those found from six collinear starts. The list's distances and energies, per magnetic atom, are from rougher runs with fewer k-points, on the structure relaxed from parallel spins. With the full k-points, and relaxed only where that promised a gain, the best other state lies 0.3 meV per magnetic atom higher. One rougher run, whose opposed spins are slight within the atomic spheres, ended level with parallel spins, and isn't counted among the other states. The atoms that count as magnetic here are 1/3 of the Ni."]}}